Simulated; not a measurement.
{"formula": "C6H16F2N4O2", "space_group": "P1", "property": "band gap under pressure", "method": {"name": "r²SCAN+rVV10, from cells of slightly less and more volume with the shape and atoms relaxed, at 0 K", "program": "dft", "known_error": "In our tests of r²SCAN on nine mostly stiff crystals without moments, the gap's dE/d ln V was on average 1.0 eV from the measured one and its dE/dP 7 meV per GPa, though a soft crystal's error per GPa can be many times that."}, "notes": ["Its molecules, chains or layers are only weakly bound to one another, so the modulus, and any slope per GPa, is rough.", "The remaining notes are on the crystal's structure and ground state.", "In a crystal of molecules, the gap in r²SCAN+rVV10 was typically 35 to 45% narrower than by G₀W₀ in our tests."], "structure": {"cell": {"a": 5.098, "b": 8.993, "c": 10.517, "alpha": 90.94, "beta": 104.73, "gamma": 94.01}, "sites": [["C", "1a", 0, 0, 0], ["C", "1a", -0.0012, 0.0071, 0.856], ["C", "1a", 0.085, 0.6292, 0.4538], ["C", "1a", 0.1082, 0.5076, 0.2446], ["C", "1a", 0.1248, 0.5143, 0.677], ["C", "1a", 0.1849, 0.652, 0.6026], ["C", "1a", 0.2182, 0.4099, 0.0487], ["C", "1a", 0.2204, 0.5112, 0.3929], ["C", "1a", 0.3119, 0.9137, 0.1982], ["C", "1a", 0.7663, 0.094, 0.7813], ["C", "1a", 0.806, 0.1487, 0.6507], ["C", "1a", 0.8611, 0.0223, 0.5633], ["H", "1a", 0.0302, 0.1133, 0.043], ["H", "1a", 0.032, 0.0511, 0.2361], ["H", "1a", 0.0814, 0.7437, 0.6321], ["H", "1a", 0.1172, 0.6214, 0.2101], ["H", "1a", 0.112, 0.737, 0.41], ["H", "1a", 0.1937, 0.0604, 0.8485], ["H", "1a", 0.18, 0.4016, 0.4305], ["H", "1a", 0.2529, 0.9832, 0.3732], ["H", "1a", 0.3171, 0.858, 0.0107], ["H", "1a", 0.3661, 0.3502, 0.8961], ["H", "1a", 0.424, 0.3683, 0.2369], ["H", "1a", 0.4412, 0.5364, 0.4173], ["H", "1a", 0.384, 0.145, 0.5706], ["H", "1a", 0.5263, 0.2777, 0.0489], ["H", "1a", 0.5146, 0.7355, 0.7437], ["H", "1a", 0.5341, 0.7861, 0.5922], ["H", "1a", 0.5306, 0.3117, 0.6347], ["H", "1a", 0.6122, 0.8533, 0.35], ["H", "1a", 0.6042, 0.6116, 0.6457], ["H", "1a", 0.5773, 0.2525, 0.4899], ["H", "1a", 0.5675, 0.7124, 0.9728], ["H", "1a", 0.6046, 0.7733, 0.1935], ["H", "1a", 0.5736, 0.0253, 0.764], ["H", "1a", 0.7236, 0.2249, 0.2728], ["H", "1a", 0.7485, 0.1926, 0.8405], ["H", "1a", 0.8041, 0.9511, 0.0104], ["H", "1a", 0.8658, 0.5993, 0.4307], ["H", "1a", 0.8992, 0.544, 0.0142], ["H", "1a", 0.8944, 0.4652, 0.2193], ["H", "1a", 0.974, 0.2344, 0.6678], ["H", "1a", 0.9748, 0.4714, 0.874], ["H", "1a", 0.9838, 0.8941, 0.813], ["O", "1a", 0.0968, 0.0161, 0.5501], ["O", "1a", 0.3147, 0.433, 0.7224], ["O", "1a", 0.6611, 0.9299, 0.5131], ["O", "1a", 0.8843, 0.4931, 0.6874], ["N", "1a", 0.0165, 0.48, 0.974], ["N", "1a", 0.1958, 0.9926, 0.2744], ["N", "1a", 0.2198, 0.9135, 0.068], ["N", "1a", 0.2625, 0.4166, 0.179], ["N", "1a", 0.3692, 0.3285, 0.9913], ["N", "1a", 0.4803, 0.6986, 0.6461], ["N", "1a", 0.5164, 0.8314, 0.253], ["N", "1a", 0.5555, 0.2189, 0.5814], ["F", "1a", 0.4494, 0.7788, 0.8822], ["F", "1a", 0.6852, 0.2985, 0.3633], ["F", "1a", 0.6719, 0.6608, 0.0622], ["F", "1a", 0.7462, 0.17, 0.1858]], "relaxed_in": "r²SCAN+rVV10", "starting_structure": "a measured one from the Crystallography Open Database"}, "values": {"gap_slope_with_pressure_meV_per_GPa": -87.0, "gap_slope_with_log_volume_eV": 1.88, "least_direct_gap_slope_with_log_volume_eV": 1.91, "hydrostatic_bulk_modulus_GPa": 21.6}, "ground_state": {"method": "r²SCAN+rVV10", "program": "dft", "energy_above_hull_meV_per_atom": 102, "band_gap_eV": 5.56, "magnetic_order": "none"}, "notes_on_the_results": {"notes": ["With 2% less and more volume (steps of 0.02 in ln V), and the shape and atoms relaxed, the pressure changes by +0.46 and −0.40 GPa, which is a bulk modulus of 21.6 GPa. Each 1% of volume changes a by 0.35%, b by 0.45% and c by 0.04%, and the angles too.", "The r²SCAN+rVV10 gap changes by −41 meV when squeezed and by +34 meV when stretched, so dE/d ln V is 1.88 eV and dE/dP is −87.0 meV per GPa.", "The least direct gap changes by −41 meV when squeezed and by +35 meV when stretched, so its dE/d ln V is 1.91 eV and its dE/dP is −88.4 meV per GPa."]}, "run_times": {"this_property": ["r²SCAN+rVV10 relaxation in a fixed cell, 11 runs (60 atoms, 96 k-points): from 25 s (1 step) to 94 s (9 steps) on 16 vCPUs (AMD EPYC), summing to 12 min.", "r²SCAN+rVV10 single point with band energies, 3 runs (60 atoms, 24 k-points, bands at 43 k-points): 13 to 14 s each on 16 vCPUs (AMD EPYC), summing to 41 s.", "Together these used 3.5 vCPU-hours."]}}